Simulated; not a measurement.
{"formula": "Sr2NdTaO6", "space_group": "P2_1/c", "property": "point defect", "of": {"defect": "Sr vacancy"}, "method": {"name": "r²SCAN supercell at one k-point, searched from several starting structures in PBEsol, corrected for its size, and set against HSE06's band edges", "program": "VASP 6.6.1, with our DFT code for the band edges and the permittivity, and pydefect 0.10.1 for the correction", "known_error": "This sort of defect wasn't checked systematically, but donors' levels deeper than 0.1 eV were 0.4 eV from measured ones on average, and anion vacancies' 0.6 eV, and localised holes were up to 0.8 eV too deep; formation energies were 0.5 eV off for Schottky and Frenkel pairs, nearly all in halides, and a like calculation of neutral oxygen vacancies was 0.8 eV off."}, "notes": ["Charges from +2 to −2 were calculated, in a supercell of 80 atoms whose images lie 11.7 Å apart. There, at one mean-value k-point, away from Γ, VASP relaxed 51 defect structures with PBEsol, and then, with r²SCAN, the best at each charge that the defect held. A relaxation stops, often at its first step in the second functional, once it is predicted to gain under 4 meV more in the first or 8 meV in the second, and that gain is counted. One that runs out of steps may have up to 50 meV left. The size correction (after Kumagai and Oba) uses a static permittivity of 27 to 36 by axis.", "At a charge of 0 or above, the vacancy's holes can bond the anions around it in many ways. So further starting structures brought those anions together, or moved one towards the empty site. The most promising new structures, if any, were also relaxed in r²SCAN, and count where it finds them clearly lower. A still lower one isn't ruled out.", "Only the nearest neighbours are listed, so longer bonds may be left out. In such a compound of Ta, HSE06's gap may be too wide as well as too narrow, and the levels' depths err with it. The edges' error also passes into the formation energies of charged states, and of those with a shallow or localised carrier.", "The remaining notes are on the crystal's structure and ground state.", "Nd is calculated as trivalent, with its 4f electrons held in the core, so their moment and levels are left out. Its PAW file is pslibrary's, regenerated with an added f projector that was set by agreement with VASP.", "The gap in r²SCAN is usually too narrow, but the 4f levels that are left out, above all Pr's and Tb's, can really lie inside a wide gap, and make the real one narrower still.", "The ground state's values with spin–orbit coupling are our DFT code's without it, plus the changes that VASP finds in r²SCAN, since our DFT code can't add it with our PAW files that hold 4f electrons in the core."], "caution": "Some of these results are doubtful; see the notes after them.", "values": {"host_band_gap_eV": 5.27, "stable_charges": null, "transition_levels": [{"charges": "+1/0", "above_valence_band_eV": null, "below_conduction_band_eV": null}, {"charges": "0/-1", "above_valence_band_eV": null, "below_conduction_band_eV": null}, {"charges": "-1/-2", "above_valence_band_eV": 1.28, "below_conduction_band_eV": 3.99, "kind": "hole localised at the defect"}], "formation_energy_with_fermi_level_at_valence_band_top_eV": {"+1": 2.42, "0": null, "-1": 4.72, "-2": 6.0}, "formation_energy_with_fermi_level_in_mid_gap_eV": 0.73, "growth_for_these_energies": {"favours_the_defect": "most", "chemical_potentials_from_elements_at_0_K_eV": {"Sr": -5.08}, "in_equilibrium_with": ["O₂ gas at 1000 K and 1 bar", "solid Nd₃TaO₇", "solid Sr₅Ta₄O₁₅ from the Materials Project"]}, "opposite_growth": {"chemical_potentials_from_elements_at_0_K_eV": {"Sr": -0.85}, "in_equilibrium_with": ["elemental Ta", "solid Nd₂O₃ from the Materials Project", "solid SrO from the Materials Project"], "adds_to_formation_energy_eV": 4.22}, "unpaired_electrons": {"+1": 1, "0": 0, "-1": 1, "-2": 0}}, "structure": {"cell": {"a": 5.871, "b": 6.015, "c": 10.203, "beta": 124.82}, "sites": [["Sr", "4e", 0.2604, 0.0443, 0.7487], ["Nd", "2a", 0, 0, 0], ["Ta", "2d", 0.5, 0, 0.5], ["O", "4e", 0.1772, 0.0352, 0.2722], ["O", "4e", 0.2735, 0.6863, 0.0469], ["O", "4e", 0.3732, 0.2729, 0.555]], "relaxed_in": "r²SCAN", "starting_structure": "a measured one from the Crystallography Open Database"}, "ground_state": {"method": "r²SCAN", "program": "our DFT code", "energy_above_hull_meV_per_atom": 0, "magnetic_order_without_4f_moments": "none"}, "notes_on_the_results": {"notes": ["Aligned by the mean electrostatic potential, HSE06's valence-band top lies 0.75 eV below r²SCAN's, and its conduction-band bottom 0.28 eV above r²SCAN's, whose gap is 4.25 eV with the supercell's settings. These values leave out spin–orbit coupling, which narrows the ground state's gap by 0.06 eV. The 4f electrons of Nd are held in the core, so any band edge, level or trapping that they would bring is left out. Unless it is said below, a deep level stays put while those edges move, so its depth changes by that edge's shift.", "At the level (−1/−2) the hole is localised on a pair of O that were 2.70 Å apart. Its energy is taken from the orbital that it empties, in the distorted cell with that orbital filled, since r²SCAN would spread it out, and moves with the valence-band top from r²SCAN to HSE06.", "At a charge of −2, its 8 nearest O (at first 2.50 to 3.01 Å away) move about 0.2 Å outwards. At a charge of +1, with one unpaired electron and 91% of the atoms' spin on two O, one O atom nearby moves 1.1 Å, and then has 1 O at 1.35 Å, while one other O atom moves 0.9 Å. At a charge of −1 the defect has the localised hole. It is shared by two O, which close from 2.70 to 2.28 Å and hold 48% and 40% of its orbital.", "The following capture's numbers are only for information, and aren't settled, since the energy of one of its two charges isn't. At a charge of +1 the defect can capture an electron from the conduction-band bottom, which frees 3.93 eV. The atoms then move, by 3.5 amu^½ Å in mass-weighted distance, and give 1.54 eV to phonons, so the emission peaks at 2.39 eV. Of that relaxation, 0.39 eV is the correction for the cell's size, mostly for the ions' polarisation beyond it. The motion and its forces are only those within the cell. By the forces that set off that motion, the phonons' mean energy is 83 meV, and so the Huang–Rhys factor is 19. That makes the band 0.84 eV wide at half its height in the cold, and 0.88 eV at 300 K. The two states' parabolas cross 0.92 eV up, which is the classical barrier to capture without light. Any error in HSE06's gap passes into these energies. This capture is at the level (+1/0), 1.34 eV above the valence-band top and 3.93 eV below the conduction-band bottom. That isn't among the levels above, since the state at a charge of 0 misses being stable by 0.19 eV where it comes nearest. In that state, one O atom nearby moves 1.0 Å, and then has 1 O at 1.51 Å, while one other O atom moves 0.9 Å.", "These further numbers aren't settled. A state at a charge of +2 isn't counted, since this method can't put a further, loosely held hole on the same footing as the trapped first one. If it is counted, then by r²SCAN's own states, at +2, +1, 0 and −2, without the trapped one, (+2/+1) lies 0.05 eV above the valence-band top.", "The closed shell at a charge of 0 came out unstable beside a stable open one, from whose structure it wasn't started. So a lower form or spin of it may have been missed, and its energy and levels aren't settled. With the Fermi level at the valence-band top, Nd on Sr's site and a distant vacancy of Nd together cost 3.6 eV less, so there this vacancy may turn into such a pair. By this method a hole also traps itself in the perfect crystal, by 0.74 eV, so no more than the rest of its depth binds it to the defect.", "These numbers aren't settled, and are only for information. The charges that came out stable are +1, −1 and −2. With the Fermi level at the valence-band top, the formation energy came out at 3.76 eV at a charge of 0. Counted from the valence-band top, the runs put the level (+1/−1) at 1.15 eV.", "O₂ is taken as no richer than at 1000 K and 1 bar, and all else is at 0 K. With the Fermi level less than 2.27 eV below the conduction-band bottom its energy is below zero, so it would form until it had pushed the Fermi level back."]}, "run_times": {"this_property": ["Our DFT code, r²SCAN single point (20 atoms, 36 k-points): 9 s on 4 vCPUs (Intel Xeon 6975P-C).", "Our DFT code, HSE06 single point with band energies (20 atoms, 24 k-points, bands at 4 k-points): 97 s on 16 vCPUs (AMD EPYC).", "Our DFT code, r²SCAN single point with band energies (20 atoms, 64 k-points, bands at 4 k-points): 29 s on 4 vCPUs (AMD EPYC).", "Our DFT code, r²SCAN DFPT Γ-point phonons, permittivity and Born charges with their ground state (20 atoms, 36 k-points, 144-point k-mesh for the field's response in a reduced basis): 9.6 min on 16 vCPUs (AMD EPYC).", "pydefect, finite-size charge corrections, 42 runs: 2 to 3 s each on 4 vCPUs, summing to 96 s.", "Its runs, timed or not, include those on the perfect crystal, and any on an element, but not those behind its hull of competing phases."]}}